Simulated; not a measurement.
{"formula": "TlSrPS4", "space_group": "Pnma", "property": "dielectric response", "method": {"name": "r²SCAN perturbation theory for the field, and r²SCAN+rVV10 finite displacements for the vibrations, at 0 K", "program": "dft", "known_error": "In our tests against measurements, in r²SCAN, electronic permittivities of main-group and closed-shell compounds were typically 4% too high (65 crystals)."}, "notes": ["The indices and the reflectance, at normal incidence, hold well below the gap and above the vibrations, and the polarisability is by Clausius and Mossotti's relation. A single permittivity is a mean over directions, and the single index and the reflectance follow from the mean electronic permittivity. The principal indices are listed lowest first, and the birefringence is their spread.", "Tensors have x along a and y in the plane of a and b, and a Born tensor is that of the atom at its site's listed position, with a row for each direction of the field. An element's sites are numbered in the structure's order.", "The listed frequencies are harmonic, at Γ and transverse, with each degenerate set given once. Stability away from Γ wasn't calculated.", "The values leave out spin–orbit coupling.", "The remaining notes are on the crystal's structure and ground state.", "The gap in r²SCAN+rVV10 is typically 20 to 30% too narrow, by our tests.", "With spin–orbit coupling a gap in r²SCAN+rVV10 is usually too narrow, so it needn't be nearer the real one than the gap without."], "caution": "Some of these results are doubtful; see the notes after them.", "structure": {"cell": {"a": 12.415, "b": 6.585, "c": 8.667}, "sites": [["Tl", "4c", 0.1057, 0.25, 0.1256], ["Sr", "4c", 0.1373, 0.25, 0.6094], ["P", "4c", 0.3486, 0.25, 0.8754], ["S", "4c", 0.432, 0.25, 0.0786], ["S", "4c", 0.4452, 0.25, 0.6853], ["S", "8d", 0.2489, 0.0019, 0.8655]], "relaxed_in": "r²SCAN+rVV10", "starting_structure": "a measured one from the Crystallography Open Database"}, "values": {"static_permittivity": null, "electronic_permittivity": 5.07, "ionic_permittivity": null, "refractive_index": 2.25, "principal_refractive_indices": [2.179, 2.284, 2.29], "birefringence": 0.111, "reflectance_below_the_gap": 0.148, "electronic_polarisability_Å3_per_formula_unit": 24.3, "static_permittivity_tensor": null, "electronic_permittivity_tensor": [[4.75, 0, 0], [0, 5.22, 0], [0, 0, 5.24]], "born_charges_e": [{"site": "Tl", "mean": 2.05, "tensor": [[1.55, 0, -0.26], [0, 2.37, 0], [-0.09, 0, 2.24]]}, {"site": "Sr", "mean": 2.39, "tensor": [[2.53, 0, 0.35], [0, 2.37, 0], [0.22, 0, 2.28]]}, {"site": "P", "mean": 2.53, "tensor": [[2.46, 0, 0.2], [0, 2.51, 0], [-0.01, 0, 2.64]]}, {"site": "S1", "mean": -1.66, "tensor": [[-1.6, 0, -0.48], [0, -1.34, 0], [-0.53, 0, -2.03]]}, {"site": "S2", "mean": -1.75, "tensor": [[-1.76, 0, 0.29], [0, -1.6, 0], [0.54, 0, -1.9]]}, {"site": "S3", "mean": -1.78, "tensor": [[-1.59, -0.17, 0.07], [-0.15, -2.15, -0.26], [0.19, -0.13, -1.61]]}], "infrared_active_frequencies_cm-1": [17, 34, 41, 44, 49, 55, 75, 100, 101, 105, 120, 132, 151, 154, 161, 162, 208, 230, 232, 250, 268, 272, 296, 299, 421, 422, 535, 555, 559, 565, 567], "permittivity_that_each_adds": null, "other_optical_frequencies_cm-1": [21, 29, 30, 32, 34, 37, 43, 48, 60, 65, 77, 78, 80, 80, 83, 90, 90, 98, 99, 110, 117, 125, 130, 132, 139, 141, 144, 167, 172, 201, 202, 210, 227, 232, 248, 251, 252, 268, 270, 293, 301, 420, 421, 536, 536, 538, 546, 557, 567, 575], "highest_polar_longitudinal_frequency_cm-1": 590}, "ground_state": {"method": "r²SCAN+rVV10", "program": "dft", "energy_above_hull_meV_per_atom": 0, "magnetic_order": "none"}, "notes_on_the_results": {"notes": ["The static permittivity is too unsure to count as a result. A polar vibration, at 17 cm⁻¹, is too near zero to tell whether the crystal would distort, since for such a vibration a real frequency under 21 cm⁻¹ can't be told from an imaginary one. As calculated, the static permittivity would be 9.04 along a, 129 along b and 11.5 along c, with a mean of 49.8. The polar vibrations' mean frequency, weighted by what each adds and taken over inverse squares, is only roughly 18 cm⁻¹.", "The lowest optical vibration's kinetic energy is 66% S and 26% Sr, and the highest one's 64% P and 36% S.", "The structure's symmetry forbids piezoelectricity."]}, "run_times": {"this_property": ["r²SCAN+rVV10 finite-difference Γ-point phonons with their ground state (28 atoms, 24 k-points): 6.0 min on 16 vCPUs (Intel Xeon).", "r²SCAN DFPT permittivity and Born charges with their ground state (28 atoms, 24 k-points, further k-points of its own for the field's response): 80 s on 16 vCPUs (AMD EPYC).", "Together these used 1.9 vCPU-hours."]}}